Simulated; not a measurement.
{"formula": "SrY2Ru", "space_group": "P4/mmm", "property": "relaxed structure and formation energy", "method": {"name": "r²SCAN", "program": "dft", "known_error": "On alloys and other crystals with few anions or none in our tests, it missed measured formation enthalpies by 0.05 eV per atom and volumes by 1.5% on average. Its competing phases and elements may have used any of our builds. Put on one zero, their energies agreed within 0.13 meV per atom in nine of ten, but about one magnetic run in fifty ended in another state."}, "notes": ["A learned potential took the relaxation's first steps, and DFT finished it. No distortion of lower symmetry was looked for, except any that an order of spins or orbitals brings, so the crystal may be unstable against one.", "In our tests the cohesive energies of 22 transition metals missed by 0.4 eV per atom on average, and a compound carries its elements' errors in proportion.", "The formation energy is relative to fcc Sr (ferromagnetic in r²SCAN, unlike the real metal; the moments lower that metal by about 8 meV per Sr atom), hcp Y (ferromagnetic in r²SCAN, unlike the real metal; the moments lower that metal by about 40 meV per Y atom) and hcp Ru.", "r²SCAN can give a metal moments that are too large, or that the real one lacks, and can choose the wrong order."], "caution": "Some of these results are doubtful; see the notes after them.", "structure": {"cell": {"a": 3.485, "c": 9.924}, "sites": [["Sr", "1a", 0, 0, 0], ["Y", "2h", 0.5, 0.5, 0.3368], ["Ru", "1b", 0, 0, 0.5]], "relaxed_in": "r²SCAN", "before_relaxation": {"source": "a calculated one from the Alexandria database", "space_group": "P4/mmm", "cell": {"a": 3.484, "c": 9.937}, "sites": [["Sr", "1a", 0, 0, 0], ["Y", "2h", 0.5, 0.5, 0.3358], ["Ru", "1b", 0, 0, 0.5]]}}, "values": {"formation_energy_eV_per_atom": -0.167, "cohesive_energy_eV_per_atom": 4.25, "band_gap_eV": 0.0, "states_at_fermi_level_per_eV_per_atom": 0.16, "unenhanced_sommerfeld_coefficient_mJ_per_K2_per_mol_of_atoms": 0.37, "density_g_per_cm3": 5.05, "volume_Å3_per_atom": 30.14, "magnetic_order": "antiferromagnetic", "kind_of_order_is_decided_in_this_method": true, "net_moment_μB_per_formula_unit": 0.0, "dimensions_of_bonding": 3, "is_polar": false, "nearest_neighbours_Å": {"Y–Ru": 2.95, "Sr–Sr": 3.49}, "neighbours": {"Sr": "4 Sr at 3.49 Å and 8 Y at 4.15 Å [distorted cuboctahedron]", "Y": "4 Ru at 2.95 Å, 5 Y (1 at 3.24 and 4 at 3.49 Å) and 4 Sr at 4.15 Å", "Ru": "8 Y at 2.95 Å [cube]"}, "shortest_distances_of_other_pairs_Å": {"Ru–Ru": 3.49}, "energy_above_hull_meV_per_atom": null}, "notes_on_the_results": {"notes": ["The energy above the hull has no value, since the competing phases weren't searched for spins that no one atom holds, which could lower them too. Nor were the elements, so the formation energy may be too low.", "The states at the Fermi level are averaged over about 0.1 eV. Its bands overlap so little that this average may be what gives it most of them, so they and the Sommerfeld coefficient are only rough.", "The spin density's absolute value adds up to 1.25 μB per formula unit, and the moments within atomic spheres, without their signs, to 0.07. Before it's relaxed, this state lies 8.1 meV per atom below the one without spin. DFT often gives a crystal a spread spin that the real one lacks, so that spin, and any gap that it opens, may not be real.", "It has no gap, as the valence and conduction bands overlap, by at least 0.04 eV."]}, "run_times": {"relaxation_and_ground_state": ["The learned potential PET-MAD, first guess at the structure, which DFT may not use (4 atoms): 10 s on 4 vCPUs (AMD EPYC).", "r²SCAN single point, 9 runs: from 5 s (4 atoms, 256 k-points, light settings) to 19 s (8 atoms, 128 k-points, spin-polarised, light settings) on 4 vCPUs, summing to 94 s.", "r²SCAN relaxation (4 atoms, 324 k-points, 5 steps): 11 s on 4 vCPUs (Intel Xeon).", "r²SCAN relaxation (4 atoms, 1,800 k-points, 6 steps): 17 s on 16 vCPUs (AMD EPYC).", "r²SCAN single point, 15 runs: from 6 s (4 atoms, 128 k-points, light settings) to 6.4 min (8 atoms, 980 k-points, spin-polarised) on 4 vCPUs (Intel Xeon), summing to 11 min.", "r²SCAN relaxation, 2 runs (4 atoms, spin-polarised): 36 s (324 k-points, 5 steps) and 1.9 min (1,800 k-points, 4 steps) on 4 vCPUs (Intel Xeon).", "r²SCAN single point with band energies, 4 runs (4 atoms, 1,800 k-points, spin-polarised): from 97 s (bands at 188 k-points) to 3.2 min (bands at 20 k-points) on 4 vCPUs (Intel Xeon), summing to 10 min.", "Together these used 1.8 vCPU-hours."]}}